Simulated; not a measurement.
{"formula": "Ti2Mn3Al", "space_group": "P6_3/mmc", "property": "magnetic moments under pressure", "method": {"name": "r²SCAN, from cells of slightly less and more volume with the shape and atoms relaxed, at 0 K", "program": "dft", "known_error": "In our tests of r²SCAN on three strongly magnetic metals, the net moment's fall with pressure was within 12% of the measured one in two of them, but three times too small in YFe₂, and in 29 crystals whose d ln m/d ln V was 1 or more, another meta-GGA found no magnetic order in half, and typically differed by a factor of two in the rest."}, "notes": ["r²SCAN can give V, Cr or Mn moments that are too large, or that the real metal lacks, and may then make it far too soft. In one test, on ten metals in which a third or more of the atoms were of those elements and had at least 1 μB, three bulk moduli were 24 to 43% below the measured ones, and the rest within 18%.", "The remaining notes are on the crystal's structure and ground state.", "A non-collinear magnetic order, of which none was calculated, may be lower.", "r²SCAN can give a metal moments that are too large, or that the real one lacks, and can choose the wrong order."], "caution": "The crystal's structure or ground state is in some doubt; see the notes after the results.", "values": {"log_moment_slope_with_log_volume": 2.15, "hydrostatic_bulk_modulus_GPa": 75.8}, "structure": {"cell": {"a": 4.994, "c": 8.134}, "sites": [["Ti", "4f", "1/3", "2/3", 0.0681], ["Mn", "6h", 0.8273, 0.6546, 0.25], ["Al", "2a", 0, 0, 0]], "relaxed_in": "r²SCAN", "starting_structure": "a guess, made by putting other elements into a known structure and scaling its cell"}, "ground_state": {"method": "r²SCAN", "program": "dft", "energy_above_hull_meV_per_atom": 50, "magnetic_order": "antiferromagnetic"}, "notes_on_the_results": {"notes": ["With 2% less and more volume (steps of 0.02 in ln V), and the shape and atoms relaxed, in the same magnetic order, the pressure changes by +1.46 and −1.57 GPa, which is a bulk modulus of 75.8 GPa. Each 1% of volume changes a by 0.38% and c by 0.24%.", "The integral of the spin density's size, which is 1.78 μB per atom, changes by −4.66% when squeezed and by +3.94% when stretched, so d ln m/d ln V is 2.15.", "The remaining notes are on the crystal's structure and ground state.", "In its magnetic order, a distortion strains the crystal by up to 3.0% and shifts atoms by up to 0.04 Å, which is averaged out in the structure that is given."]}, "run_times": {"this_property": ["r²SCAN relaxation in a fixed cell, 8 runs (12 atoms, 500 k-points, spin-polarised): from 30 s (2 steps) to 82 s (3 steps) on 16 vCPUs, summing to 7.0 min."]}}